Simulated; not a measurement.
{"property": "core-level binding energies and their shifts (XPS)", "surface": "hydroxylated wurtzite ZnO(0001), with 5.6 bridging OH per nm²", "species": "What this step leaves on the surface.", "step": "First ligand exchange, on hydroxylated wurtzite ZnO(0001), with 5.6 bridging OH per nm²: SiH(NMe₂)₃ binds at O–H and loses NMe₂ as HNMe₂", "equation": "O–H* + SiH(NMe₂)₃ → O–SiH(NMe₂)₂* + HNMe₂", "notation": "A star marks what is bound to the surface. NMe₂ is dimethylamido.", "molecules": ["SiH(NMe₂)₃, tris(dimethylamino)silane (3DMAS)", "HNMe₂, dimethylamine"], "structure_from": "r²SCAN+rVV10 in our DFT code relaxed it, after a search with a learned potential. Nothing here shows that the step occurs, and the product may have lower forms.", "series": ["Core levels after a step on several surfaces: SiH(NMe₂)₃ binds at X–H and loses NMe₂ as HNMe₂, changing the surface", "Core levels after a step on hydroxylated wurtzite ZnO(0001), with 5.6 bridging OH per nm²: a precursor of Si binds at O–H and loses NMe₂ as HNMe₂, changing the rest of the precursor"], "slab": "The slab was cut from the bulk crystal, with 4 bilayers, of which the lowest 2 are held. It has one OH for every two top Zn, at places that were sought with the learned potential PET-MAD and ranked in r²SCAN+rVV10. Its back has H on half of the O, which fills its bands. Here its cell has 54 O, 48 Zn, 24 H, Si, 4 C and 2 N in all, on 1.08 nm², which makes 0.92 of the added species per nm². The slab is undoped, so the field of the crystal's spontaneous polarisation isn't screened by carriers.", "definition": "A binding energy is the energy that takes one electron out of that atom's core shell, with the other electrons relaxed and the nuclei held, as in the main line of an X-ray photoelectron spectrum (XPS). It counts from the clean face's vacuum level, with the substrate's own lines held where they are on the clean face, as spectra are aligned in practice. A measured spectrum counts from the sample's Fermi level, and so lies several eV lower, so it's the distances between the lines here, the substrate's included, that compare with one. A shift is this line less the other, so that a positive one is a higher binding energy. Its initial-state part is the change in the depth of the shell's Kohn–Sham level without a hole, and its final-state part is the rest, which is negative where the hole is better screened. Satellites, multiplets and vibrations are left out.", "method": "Plane-wave PAW DFT in VASP 6.6.1, in r²SCAN, HSE06 and PBEsol, all on that one structure, with a cutoff of 450 eV, real-space projectors, Gaussian smearing of 0.05 eV, the Γ point, and the Coulomb kernel cut off across the vacuum. The PAW files are O, Zn, H, Si_GW, C and N_GW. Each energy is the difference of two self-consistent total energies, with and without the hole (ΔSCF). The hole is spherical and has no spin, and the rest of the core is frozen. The runs have no spin. The electron leaves the slab. Our own classical correction turns the thin slab, with a hole in every cell, into a thick solid with one hole. It treats the hole as a charge in a layered dielectric (after Komsa and Pasquarello, Phys. Rev. Lett. 110, 095505, 2013), whose permittivity is the slab's own answer to a field in r²SCAN. With a hole the bands' fillings are held, with few or no empty bands, so VASP's warnings of too few bands and of their order are expected. The energy is minimised until a step gains under 3 meV, or for at most 16 steps (twice, if those still gain over 30), in PBEsol from the ground state's orbitals, and then in each other functional from the last one's. That aims at the state which grows out of the ground state, though where the hole pulls an empty level down, electrons can drift into it. Charges are Bader's, from critic2, and count the hole's own. They're only a rough guide to a shift, since a hole makes its atom's basin swell, and the border between two atoms of one element moves easily. So a species' gain of Bader electrons overstates what the hole draws from the slab, most of all where its atom is bonded to the surface. A bond here is a distance within about 0.4 Å of the sum of two covalent radii. For H that is 0.3 Å, so a line's fragment may be named without an H that bridges to the surface.", "scale": "The calculation gives only differences, so each functional is made to match one measured line of each element, which no shift depends on: Si 2p3/2 at 107.1 eV in SiH4 gas (our estimate from the 107.3 eV that Ozaki et al., 2016 give for Si 2p, which we take for the doublet's centre); N 1s at 405.52 eV in NH3 gas (as given by Jana and Herbert, 2023); C 1s at 290.84 eV in CH4 gas (as given by Wang and Chong, 2025); O 1s at 539.9 eV in H2O gas (as given by Ozaki et al., 2016); Zn 2p3/2 at 1021.8 eV from the Fermi level in zinc (as given by the X-Ray Data Booklet), with HSE06 made to match r²SCAN on ZnMe2 gas instead. ", "known_errors": "Our lab check was on OH, water and small molecules on oxides, half of them on TiO₂. r²SCAN missed 14 measured shifts between two lines of one element in one sample by 0.30 eV on average, or 11% of their mean size (HSE06 by 0.31 eV and PBEsol by 0.29 eV), and by 1.1 at most, and had the right sign in 14 of the 14 of 0.2 eV or more. It missed 4 distances between lines of unlike elements by 0.34 eV on average, or 0.16% (HSE06 by 0.26 eV and PBEsol by 0.53 eV), and by 0.5 at most. That met our own marks. It had no case like this one, with such a species on this sort of substrate, so these values' errors may be larger. The scale of Zn is set in a metallic crystal, and carries over to other materials less well. On such scales r²SCAN's binding energies of gases were off from measurements by -0.1 to +0.1 eV for Sn, -1.2 to -0.3 eV for Ti, -1.1 to -0.3 eV for Cr, +0.3 to +0.4 eV for Fe and +0.2 to +0.9 eV for Co (at most 0.3%), and no other element was tested. A distance between such a line and another element's has that error too, and shifts between like compounds should be surer. On the molecules by which we chose the PAW files, r²SCAN's shifts differed on average from those of all-electron PySCF, whose whole core relaxes, by 0.18 eV for Si (7%; 6 molecules; 0.11 eV in the final-state part alone), 0.04 eV for N (1%; 8 molecules; 0.02 eV in the final-state part alone), 0.05 eV for C (1%; 10 molecules; 0.03 eV in the final-state part alone), 0.03 eV for O (2%; 8 molecules; 0.05 eV in the final-state part alone) and 0.14 eV for Zn (6%; 3 molecules; 0.29 eV in the final-state part alone). In tests on a few insulators and semiconductors, a line moved by 0.03 eV on average and 0.16 at most with the holes twice as far apart, at the same coverage (21 holes, in PBEsol); by 0.03 eV on average and 0.10 at most with a thicker slab (9 holes, in PBEsol); by 0.01 eV on average and 0.08 at most with a finer k-mesh (15 holes, in PBEsol); by 0.03 eV on average and 0.13 at most with a cutoff of 600 eV and exact projectors (9 holes, in r²SCAN). Between our thin slabs of one compound, the distance of the substrate's own lines from each other varies by up to about 0.4 eV (0.7 in SrTiO₃). No shift of a surface species from a free molecule was checked against measurements, and such a one also has the error of the face's vacuum level. The lines are for this coverage, and include the field of the species in the other cells. In three PBEsol tests outside metals, a quarter of the coverage moved a line by 0.14 to 0.37 eV, or 14 to 27% of the species' change to the vacuum level. A line also depends on its structure: bonds 0.02 Å shorter moved one molecule's Hf 4f by 0.22 eV.", "substrate": {"about": "Its own lines are of a hole on one atom near the clean slab's middle, which is only 5 Å under its outermost atoms, moved by their initial-state shifts to the mean of that element's atoms there.", "doubt": "This polar slab has a field of its own, which tilted the inner levels by about 0.14 eV a bilayer in a PBEsol test of one ending. That lowers the top's lines against the substrate's own by roughly 0.2 eV, which isn't taken out, and can be most of a shift.", "binding_energy_eV": {"Zn 2p3/2": {"r²SCAN": 1024.07, "HSE06": 1024.06, "PBEsol": 1024.09}, "O 1s": {"r²SCAN": 533.28, "HSE06": 533.11, "PBEsol": 533.52}}, "standard_deviation_of_those_atoms'_levels_in_r²SCAN_eV": {"Zn": 0.13, "O": 0.07}, "electronic_permittivity_in_the_slab's_middle_in_r²SCAN": 4.5, "change_of_the_vacuum_level_from_the_clean_face's_in_r²SCAN_eV": 0.39}, "lines": [{"line": "Si 2p3/2", "atom": "Si1", "which_is": "Si in C4H13N2Si, bonded to H and 2 N, and to O of the surface", "atoms_like_it_with_itself": 1, "bond_lengths_ang": {"H": [1.5], "N": [1.73, 1.74], "surface O": [1.6]}, "height_over_the_clean_face's_outermost_heavy_atom_ang": 1.7, "binding_energy_eV": {"r²SCAN": 104.64, "HSE06": 104.69, "PBEsol": 104.5}, "shifts": [{"from": "free SiH(NMe2)3's Si bonded to H and 3 N", "eV": {"r²SCAN": -1.53, "HSE06": -1.52, "PBEsol": -1.58}, "initial-state_part_in_r²SCAN_eV": -0.51, "final-state_part_in_r²SCAN_eV": -1.02}], "in_r²SCAN": {"bader_charge_without_and_with_the_hole_e": [3.0, 2.82], "species'_gain_of_bader_electrons_with_the_hole": 0.29, "correction_for_the_hole's_images_already_included_eV": 3.35}}, {"line": "N 1s", "atom": "N2", "which_is": "N in C4H13N2Si, bonded to 2 C and Si", "atoms_like_it_with_itself": 2, "bond_lengths_ang": {"C": [1.45, 1.45], "Si": [1.73]}, "height_over_the_clean_face's_outermost_heavy_atom_ang": 2.1, "binding_energy_eV": {"r²SCAN": 402.29, "HSE06": 402.36, "PBEsol": 402.35}, "shifts": [{"from": "free SiH(NMe2)3's N bonded to 2 C and Si", "eV": {"r²SCAN": -1.46, "HSE06": -1.43, "PBEsol": -1.56}, "initial-state_part_in_r²SCAN_eV": -0.41, "final-state_part_in_r²SCAN_eV": -1.05}], "in_r²SCAN": {"bader_charge_without_and_with_the_hole_e": [-1.53, -1.32], "species'_gain_of_bader_electrons_with_the_hole": 0.12, "range_of_the_like_atoms'_initial-state_shifts_from_this_one_eV": [0.0, 0.13], "correction_for_the_hole's_images_already_included_eV": 3.37}}, {"line": "C 1s", "atom": "C3", "which_is": "C in C4H13N2Si, bonded to 3 H and N", "atoms_like_it_with_itself": 4, "bond_lengths_ang": {"H": [1.09, 1.1, 1.11], "N": [1.45]}, "height_over_the_clean_face's_outermost_heavy_atom_ang": 1.8, "binding_energy_eV": {"r²SCAN": 289.5, "HSE06": 289.59, "PBEsol": 289.36}, "shifts": [{"from": "free SiH(NMe2)3's C bonded to 3 H and N", "eV": {"r²SCAN": -1.63, "HSE06": -1.55, "PBEsol": -1.75}, "initial-state_part_in_r²SCAN_eV": -0.35, "final-state_part_in_r²SCAN_eV": -1.28}], "in_r²SCAN": {"bader_charge_without_and_with_the_hole_e": [0.33, -0.77], "species'_gain_of_bader_electrons_with_the_hole": 0.11, "range_of_the_like_atoms'_initial-state_shifts_from_this_one_eV": [-0.07, 0.03], "correction_for_the_hole's_images_already_included_eV": 3.34}}, {"line": "O 1s", "atom": "O4", "which_is": "surface O bonded to Zn, and to Si of the species", "atoms_like_it_with_itself": 1, "bond_lengths_ang": {"Zn": [2.05], "species Si": [1.6]}, "height_over_the_clean_face's_outermost_heavy_atom_ang": 0.1, "binding_energy_eV": {"r²SCAN": 533.76, "HSE06": 533.68, "PBEsol": 533.85}, "shifts": [{"from": "the substrate's own line", "eV": {"r²SCAN": 0.48, "HSE06": 0.56, "PBEsol": 0.32}, "initial-state_part_in_r²SCAN_eV": -0.07, "final-state_part_in_r²SCAN_eV": 0.55}], "in_r²SCAN": {"bader_charge_without_and_with_the_hole_e": [-1.51, -0.9], "correction_for_the_hole's_images_already_included_eV": 3.16}}], "agreement_of_the_functionals": {"shifts_whose_sign_they_agree_on": 4, "shifts_whose_sign_they_disagree_on": 0, "their_mean_span": "0.16 eV, or 12% of the shifts' mean size"}, "clean_face's_top_atoms'_binding_energies_in_r²SCAN_eV": ["O bonded to H and 3 Zn, 0.0 Å deep: 534.63", "O bonded to 4 Zn, 1.7 Å deep: 533.29", "O bonded to 4 Zn, 2.1 Å deep: 533.06"], "structure": {"about": "In Å, with z along the outward normal. The atoms with lines are numbered, and the rest of the species and the slab's nearest atoms follow.", "cell_ang": [[11.174, 0.0, 0.0], [-5.587, 9.677, 0.0], [0.0, 0.0, 26.0]], "atoms": ["Si1 0.00 0.00 0.00", "N2 1.67 -0.17 0.40", "C3 2.41 -1.38 0.11", "O4 -0.29 0.11 -1.57", "H -0.40 1.26 0.71", "C -2.21 -1.60 0.25", "N -0.83 -1.39 0.64", "C -0.60 -1.78 2.02", "H -2.36 -1.29 -0.79", "H -2.92 -1.04 0.88", "H -2.48 -2.66 0.32", "H -1.24 -1.23 2.73", "H 0.44 -1.60 2.30", "H -0.81 -2.85 2.16", "C 2.51 1.01 0.36", "H 1.75 -2.25 0.12", "H 3.21 -1.54 0.85", "H 2.90 -1.35 -0.88", "H 2.98 1.15 -0.64", "H 1.93 1.90 0.59", "H 3.33 0.93 1.09", "Zn -1.70 0.06 -3.07", "H -0.24 -2.81 -0.78", "Zn 0.86 1.67 -2.82", "H -0.25 3.13 -0.72", "Zn 0.88 -1.63 -2.88", "H 5.35 0.05 -0.70", "O -0.09 -3.12 -1.69", "Zn 3.90 0.04 -3.03", "O -0.86 1.66 -3.77", "O -0.87 -1.55 -3.77", "O 1.96 0.02 -3.35", "O 5.49 0.04 -1.65", "Zn -1.66 -3.17 -3.03", "Zn 3.92 -3.20 -3.04", "H 5.35 -3.20 -0.70", "Zn 6.46 -1.58 -2.78", "O -0.10 3.24 -1.67", "O -3.61 0.03 -3.40", "H -0.23 -6.34 -0.71", "O 5.48 -3.19 -1.65", "O 2.01 -3.23 -3.42", "Zn -1.67 -6.40 -3.04", "O 4.72 -1.57 -3.74", "O -3.58 -3.18 -3.38"]}, "run_times": ["the ground state of a slab in VASP, in PBEsol and then r²SCAN and then HSE06, with its answer to a field (133 atoms): 2,319 s on 16 vCPUs (Intel Xeon).", "a core hole of a slab in VASP, in PBEsol and then r²SCAN and then HSE06, 4 runs (133 atoms): 1,318 to 1,871 s each on 16 vCPUs (AMD EPYC, Intel Xeon)."]}